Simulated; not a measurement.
{"formula": "BaPtNpO6", "space_group": "P312", "property": "orbital make-up of the electronic states", "method": {"name": "r²SCAN, with Löwdin's projections of the states", "program": "our DFT code", "known_error": "In our tests on 61 crystals, our DFT code and VASP agreed within 0.05 eV on a centre and 1 point on a share nine times in ten, but another choice of orbitals often changes a share by 10 to 60% of itself, and typically moves a centre by 0.1 eV, or by 0.3 for an early metal's d and 0.7 for a metal's p."}, "notes": ["Our DFT code projects the states on free atoms' orbitals, made orthogonal by Löwdin's method, and our own script averages over energy, so counts and shares are approximate.", "A shell's centre is the mean energy of the middle 80% of its filled states, over all its element's atoms, and its marks are the means around their 10% and 90% points. Its count includes its share of the bonds, so a formally empty shell has one too.", "What a shell has below the lowest energy that is counted, as in the 2s bands of N, O and F, is left out, so its count can be short.", "Energies are from the valence-band top, and states are counted down to −12 eV, or −17 for Ba 5p. A shell may have gaps between its marks, so its centre is a mean and needn't be a level. Weight in a distant band can pull a mark far out, and the centre too.", "In reality the 5f states of Np are much changed by spin–orbit coupling and by correlation, which are left out, so their figures are only a rough guide.", "The shares of the highest filled and the lowest empty state are means over any states that are degenerate with them. Those within 0.3 eV can differ, since a flatter band nearby can outweigh that state.", "The rest of the states lies in shells that aren't named, such as most elements' outer s, or in no orbital, as between the atoms. Most metals' empty p shells aren't projected on, so their neighbours' counts and shares take in part of that weight.", "The empty d shell of Ba is projected on for the shares, and not for the counts.", "The d shells of Ba and Np are wide enough to take in part of the neighbours' states, so their weight in the filled states can be too high.", "These states are calculated without spin–orbit coupling, which would split Ba 5p and Pt 5d.", "The remaining notes are on the crystal's structure and ground state.", "A partly filled 5f shell has several states in r²SCAN, and a calculation can end in one that is up to 0.1 eV per atom above the lowest, with another gap and another ranking of the magnetic orders.", "The ground state's moments on neptunium are the spins alone, without the orbital moments that spin–orbit coupling brings. The real moments on neptunium, and their order, may be quite different, or they may vanish.", "r²SCAN puts the filled 5f levels of neptunium too high and the empty ones too low, so the real gap may be much wider than r²SCAN's, as it was by 1.5 to 2 eV in our tests of three dioxides.", "With spin–orbit coupling a gap in r²SCAN is usually too narrow, so it needn't be nearer the real one than the gap without.", "r²SCAN can choose the wrong magnetic order, or give one to a crystal that really has none."], "caution": "The crystal's structure or ground state is in some doubt; see the notes after the results.", "structure": {"cell": {"a": 5.332, "c": 5.977}, "sites": [["Ba", "1a", 0, 0, 0], ["Pt", "1d", "1/3", "2/3", 0.5], ["Np", "1f", "2/3", "1/3", 0.5], ["O", "6l", 0.0081, 0.3668, 0.691]], "relaxed_in": "r²SCAN", "starting_structure": "a calculated one from the Alexandria database"}, "values": {"filled_shells": {"Ba 5p": {"electrons_per_atom": 5.9, "centre_eV": -10.93, "lower_mark_eV": -11.0, "upper_mark_eV": -9.8}, "Pt 5d": {"electrons_per_atom": 7.6, "centre_eV": -3.87, "lower_mark_eV": -5.9, "upper_mark_eV": -0.4}, "Np 6d": {"electrons_per_atom": 1.6, "centre_eV": -4.2, "lower_mark_eV": -5.9, "upper_mark_eV": -1.8}, "Np 5f": {"electrons_per_atom": 3.6, "centre_eV": -1.66, "lower_mark_eV": -3.9, "upper_mark_eV": -0.2}, "O 2p": {"electrons_per_atom": 4.7, "centre_eV": -3.04, "lower_mark_eV": -5.6, "upper_mark_eV": -0.9}}, "shares_within_0.3_eV_of_the_valence_band_top_percent": {"O 2p": 39, "Np 5f": 36, "Pt 5d": 21, "Ba 5d": 1, "the rest": 2}, "shares_within_0.3_eV_of_the_conduction_band_bottom_percent": {"Np 5f": 75, "O 2p": 13, "Pt 5d": 8, "Ba 5d": 1, "the rest": 2}, "shares_of_the_highest_filled_state_percent": {"O 2p": 61, "Pt 5d": 29, "Np 5f": 4, "Ba 5d": 2, "the rest": 4}, "shares_of_the_lowest_empty_state_percent": {"Np 5f": 76, "O 2p": 11, "Pt 5d": 9, "Ba 5d": 2, "the rest": 2}, "other_spins_edge_below_the_valence_band_top_eV": 0.01, "other_spins_edge_above_the_conduction_band_bottom_eV": 0.09, "top_and_bottom_have_opposite_spins": true}, "ground_state": {"method": "r²SCAN", "program": "our DFT code", "energy_above_hull_meV_per_atom": 72, "magnetic_order": "ferromagnetic", "kind_of_order_is_decided_in_this_method": false}, "notes_on_the_results": {"notes": ["The highest energy at which Ba 5p holds most of the states is −10.69 eV, and the next band begins 4.55 eV above that.", "The remaining notes are on the crystal's structure and ground state.", "The magnetic order is undecided, since the lowest states are too close to rank with confidence."]}, "run_times": {"this_property": ["Our DFT code, r²SCAN single point with density of states, 2 runs (9 atoms, 180 k-points, 1,440-point k-mesh for the density of states, spin-polarised): 19 to 78 s each on 16 vCPUs.", "Of these, the runs added for the analysis of the shells (methods run: r²SCAN) used 5.1 vCPU-minutes.", "Of these, the runs added for the analysis of the band edges (methods run: r²SCAN) used 21 vCPU-minutes.", "A calculation may also rest on runs that weren't added for it."]}}